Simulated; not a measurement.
{"formula": "Rb3HoTm2O6", "space_group": "C2/m", "property": "refractive index and optical absorption", "method": {"name": "r²SCAN by independent particles, moved to HSE06's gap, without excitons, local fields, phonons or spin–orbit coupling", "program": "our DFT code", "known_error": "We have no test with 4f electrons held in the core, and in our tests on 54 other crystals with direct gaps over 1.2 eV, it missed the refractive index measured below the gap by 3% on average."}, "notes": ["The 4f electrons of Ho and Tm are held in the core, so every transition from or to them is missing, and the real crystal can absorb light below these onsets.", "Coordinates of k are in the reciprocal axes of the conventional cell.", "The remaining notes are on the crystal's structure and ground state.", "Ho and Tm are calculated as trivalent, with their 4f electrons held in the core, so those moments and levels are left out. Their PAW files are pslibrary's, regenerated with an added f projector that was set by agreement with VASP.", "Tm's empty 4f level may really lie below the conduction band, and narrow the gap.", "The gap in r²SCAN is usually too narrow, unless a real 4f level lies inside it."], "structure": {"cell": {"a": 5.936, "b": 10.281, "c": 6.785, "beta": 106.95}, "sites": [["Rb", "2a", 0, 0, 0], ["Rb", "4g", 0, 0.3332, 0], ["Ho", "2d", 0, 0.5, 0.5], ["Tm", "4h", 0, 0.1667, 0.5], ["O", "4i", 0.2216, 0, 0.6736], ["O", "8j", 0.226, 0.3319, 0.6737]], "relaxed_in": "r²SCAN", "starting_structure": "a calculated one from the Alexandria database"}, "values": {"refractive_index_at_long_wavelengths": 1.82, "electronic_permittivity": 3.32, "refractive_index_at_589_nm": 1.85, "refractive_index_at_589_nm_by_polarisation": {"perpendicular to the ab plane": 1.81, "along b": 1.87, "along a": 1.87}, "birefringence_at_long_wavelengths": 0.057, "birefringence_at_589_nm": 0.06, "abbe_number": 44, "onset_of_direct_absorption_at_1_per_μm_eV": 5.34, "onset_above_band_gap_eV": 0.2, "onset_of_direct_absorption_at_10_per_μm_eV": 5.63, "direct_absorption_at_589_nm_per_μm": 0, "efficiency_of_an_ideal_solar_cell_0.5_μm_thick_by_direct_absorption_percent": 0.0}, "ground_state": {"method": "r²SCAN", "program": "our DFT code", "energy_above_hull_meV_per_atom": 1, "magnetic_order_without_4f_moments": "none"}, "notes_on_the_results": {"notes": ["Every transition is moved up by 1.00 eV, which makes the least direct gap 5.24 eV, as in HSE06. The band gap in HSE06 is 5.14 eV, and without phonons nothing is absorbed between the two.", "The transition across r²SCAN's least direct gap, at a point near k = (0.5, 0.41, −0.5), is forbidden or nearly so: its Kane energy 2|p|²/m is under 0.01 eV. The first transition at that point whose mean Kane energy is 1 eV or more lies 2.90 eV higher.", "The polarisations' onsets lie close together: their spread, from where one reaches 1 per μm to where all do, is 0.05 eV.", "Up to 12 eV, the mean ε₂, smoothed by 0.1 eV, has peaks of 2.8 at 7.4 eV, 2.8 at 8.2 eV and 4.6 at 9.6 eV.", "The onsets share the error of HSE06's gap. In our tests on crystals other than halides to which it gave 4 to 6 eV, HSE06 missed 14 measured band gaps by 0.4 eV on average, nearly always too narrow, and 28 edges of absorption by as much, either way."]}, "run_times": {"this_property": ["Our DFT code, HSE06 single point with band energies (12 atoms, 30 k-points, bands at 8 k-points): 1.9 min on 16 vCPUs (Intel Xeon).", "Our DFT code, r²SCAN single point with independent-particle optics (12 atoms, 100 k-points, 104 bands, k·p interpolation between the k-points): 2.4 min on 4 vCPUs (Intel Xeon).", "Our DFT code, r²SCAN single point with independent-particle optics (12 atoms, 100 k-points, 1 k-point for the optics, 38 empty bands): 36 s on 4 vCPUs (Intel Xeon).", "Together these used 43 vCPU-minutes."]}}